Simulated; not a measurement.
{"formula": "C20H32Cl2MnN4O12", "space_group": "P-1", "property": "orbital make-up of the electronic states", "method": {"name": "r²SCAN+rVV10, with Löwdin's projections of the states", "program": "our DFT code", "known_error": "In our tests on 61 crystals, our DFT code and VASP agreed within 0.05 eV on a centre and 1 point on a share nine times in ten, but another choice of orbitals often changes a share by 10 to 60% of itself, and typically moves a centre by 0.1 eV, or by 0.3 for an early metal's d and 0.7 for a metal's p."}, "notes": ["Our DFT code projects the states on free atoms' orbitals, made orthogonal by Löwdin's method, and our own script averages over energy, so counts and shares are approximate.", "A shell's centre is the mean energy of the middle 80% of its filled states, over all its element's atoms, and its marks are the means around their 10% and 90% points. Its count includes its share of the bonds, so a formally empty shell has one too.", "Energies are from the valence-band top, and states are counted down to −12 eV. A shell may have gaps between its marks, so its centre is a mean and needn't be a level. Weight in a distant band can pull a mark far out, and the centre too.", "The shares of the highest filled and the lowest empty state are means over any states that are degenerate with them. Those within 0.3 eV can differ, since a flatter band nearby can outweigh that state.", "The rest of the states lies in shells that aren't named, such as most elements' outer s, or in no orbital, as between the atoms. Most metals' empty p shells aren't projected on, so their neighbours' counts and shares take in part of that weight.", "The remaining notes are on the crystal's structure and ground state.", "Without a U, the gap in r²SCAN+rVV10 of a compound with moments on an open d shell can be several times too narrow.", "r²SCAN+rVV10 can choose the wrong magnetic order, or give one to a crystal that really has none."], "caution": "Some of these results are doubtful; see the notes after them.", "values": {"filled_shells": {"N 2p": {"electrons_per_atom": 2.1, "centre_eV": -7.92, "lower_mark_eV": -9.7, "upper_mark_eV": -4.2}, "H 1s": {"electrons_per_atom": 0.5, "centre_eV": -7.92, "lower_mark_eV": -10.1, "upper_mark_eV": -5.4}, "Mn 3d": {"electrons_per_atom": 5.2, "centre_eV": -1.55, "lower_mark_eV": -5.0, "upper_mark_eV": -0.1}, "C 2p": {"electrons_per_atom": 2.6, "centre_eV": -6.37, "lower_mark_eV": -10.0, "upper_mark_eV": -2.8}, "O 2p": {"electrons_per_atom": 4.9, "centre_eV": -5.31, "lower_mark_eV": -9.3, "upper_mark_eV": -2.4}, "Cl 3p": {"electrons_per_atom": 5.7, "centre_eV": -2.71, "lower_mark_eV": -3.4, "upper_mark_eV": -2.5}}, "shares_within_0.3_eV_of_the_valence_band_top_percent": {"Mn 3d": 72, "O 2p": 22, "H 1s": 1, "the rest": 5}, "shares_within_0.3_eV_of_the_conduction_band_bottom_percent": {"C 2p": 60, "N 2p": 23, "O 2p": 13, "H 1s": 1, "the rest": 3}, "shares_of_the_highest_filled_state_percent": {"Mn 3d": 71, "O 2p": 23, "H 1s": 1, "the rest": 5}, "shares_of_the_lowest_empty_state_percent": {"C 2p": 61, "N 2p": 23, "O 2p": 12, "H 1s": 1, "the rest": 4}, "other_spins_edge_below_the_valence_band_top_eV": 1.21, "other_spins_edge_above_the_conduction_band_bottom_eV": 0.0, "top_and_bottom_have_opposite_spins": false}, "structure": {"cell": {"a": 6.396, "b": 10.254, "c": 10.401, "alpha": 84.79, "beta": 74.57, "gamma": 89.92}, "sites": [["N", "2i", 0.2074, 0.692, 0.5842], ["N", "2i", 0.3415, 0.0789, 0.3209], ["H", "2i", 0.1218, 0.593, 0.7743], ["H", "2i", 0.1387, 0.824, 0.7876], ["H", "2i", 0.1541, 0.7599, 0.9298], ["H", "2i", 0.1108, 0.7882, 0.1468], ["H", "2i", 0.1669, 0.3757, 0.693], ["H", "2i", 0.1751, 0.9119, 0.2076], ["H", "2i", 0.2084, 0.1993, 0.6171], ["H", "2i", 0.2184, 0.4037, 0.9443], ["H", "2i", 0.2611, -0.0104, 0.5138], ["H", "2i", 0.297, 0.7788, 0.3905], ["H", "2i", 0.315, 0.1847, 0.9305], ["H", "2i", 0.3437, 0.5674, 0.29], ["H", "2i", 0.4276, 0.0568, 0.8758], ["H", "2i", 0.3689, 0.3956, 0.2151], ["H", "2i", 0.413, 0.1757, 0.1318], ["H", "2i", 0.4613, 0.3747, 0.9233], ["Mn", "1a", 0, 0, 0], ["C", "2i", 0.1719, 0.5804, 0.6685], ["C", "2i", 0.1972, 0.4597, 0.6192], ["C", "2i", 0.2559, 0.2025, 0.5089], ["C", "2i", 0.2593, 0.448, 0.4812], ["C", "2i", 0.2695, 0.6847, 0.4497], ["C", "2i", 0.2834, 0.084, 0.4553], ["C", "2i", 0.2866, 0.3206, 0.4261], ["C", "2i", 0.295, 0.5656, 0.3979], ["C", "2i", 0.3443, 0.3104, 0.2875], ["C", "2i", 0.3704, 0.1903, 0.2372], ["O", "2i", 0.0612, 0.875, 0.172], ["O", "2i", 0.1165, 0.8401, 0.8831], ["O", "2i", 0.1829, 0.8065, 0.6295], ["O", "2i", 0.3203, 0.089, 0.952], ["O", "2i", 0.3319, 0.3487, 0.8978], ["O", "2i", 0.3711, 0.9644, 0.2721], ["Cl", "2i", 0.2087, 0.6027, 0.0604]], "relaxed_in": "r²SCAN+rVV10", "starting_structure": "a measured one from the Crystallography Open Database"}, "ground_state": {"method": "r²SCAN+rVV10", "program": "our DFT code", "energy_above_hull_meV_per_atom": 245, "magnetic_order": "ferromagnetic", "kind_of_order_is_decided_in_this_method": false}, "notes_on_the_results": {"notes": ["What a shell has below the lowest energy that is counted, as in the 2s bands of N, O and F, is left out, so its count can be short. That limit may run through a band here, so the marks and centres of H 1s and C 2p may depend on it.", "The remaining notes are on the crystal's structure and ground state.", "Its volume ends 7% smaller and its cell's a ends 6% shorter than in the measured structure from which it began. The calculation leaves out thermal and zero-point expansion.", "The magnetic order is undecided, since the lowest states are too close to rank with confidence."]}, "run_times": {"this_property": ["Our DFT code, r²SCAN+rVV10 single point with density of states (71 atoms, 45 k-points, 324-point k-mesh for the density of states, spin-polarised): 8.2 min on 16 vCPUs (Intel Xeon)."]}}